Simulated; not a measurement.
{"formula": "Sr6YRh(BO3)6", "space_group": "R-3", "property": "orbital make-up of the electronic states", "method": {"name": "r²SCAN, with Löwdin's projections of the states", "program": "our DFT code", "known_error": "In our tests on 61 crystals, our DFT code and VASP agreed within 0.05 eV on a centre and 1 point on a share nine times in ten, but another choice of orbitals often changes a share by 10 to 60% of itself, and typically moves a centre by 0.1 eV, or by 0.3 for an early metal's d and 0.7 for a metal's p."}, "notes": ["Our DFT code projects the states on free atoms' orbitals, made orthogonal by Löwdin's method, and our own script averages over energy, so counts and shares are approximate.", "A shell's centre is the mean energy of the middle 80% of its filled states, over all its element's atoms, and its marks are the means around their 10% and 90% points. Its count includes its share of the bonds, so a formally empty shell has one too.", "What a shell has below the lowest energy that is counted, as in the 2s bands of N, O and F, is left out, so its count can be short.", "Energies are from the valence-band top, and states are counted down to −12 eV. A shell may have gaps between its marks, so its centre is a mean and needn't be a level. Weight in a distant band can pull a mark far out, and the centre too.", "The shares of the highest filled and the lowest empty state are means over any states that are degenerate with them. Those within 0.3 eV can differ, since a flatter band nearby can outweigh that state.", "The rest of the states lies in shells that aren't named, such as most elements' outer s, or in no orbital, as between the atoms. Most metals' empty p shells aren't projected on, so their neighbours' counts and shares take in part of that weight.", "The empty d shell of Sr is projected on for the shares, and not for the counts.", "The d shells of Sr and Y are wide enough to take in part of the neighbours' states, so their weight in the filled states can be too high.", "The remaining notes are on the crystal's structure and ground state.", "In our tests on compounds of Rh, Ir, Pd, Pt or Au with oxygen or a halogen, the gap in r²SCAN was typically 30 to 50% narrower than HSE06's, which may itself be too wide."], "structure": {"cell": {"a": 12.231, "c": 9.115}, "sites": [["Sr", "18f", 0.0427, 0.4708, 0.3034], ["Y", "3a", 0, 0, 0], ["Rh", "3b", 0, 0, 0.5], ["B", "18f", 0.0562, 0.1928, 0.2408], ["O", "18f", 0.0071, 0.2631, 0.1873], ["O", "18f", 0.0322, 0.8726, 0.1534], ["O", "18f", 0.0419, 0.1631, 0.3895]], "relaxed_in": "r²SCAN", "starting_structure": "a calculated one from the Materials Cloud three-dimensional crystals database, as copied in the data set Massive Atomic Diversity"}, "values": {"filled_shells": {"Y 4d": {"electrons_per_atom": 1.1, "centre_eV": -4.07, "lower_mark_eV": -6.2, "upper_mark_eV": -2.0}, "Rh 4d": {"electrons_per_atom": 7.3, "centre_eV": -1.75, "lower_mark_eV": -6.3, "upper_mark_eV": 0.0}, "B 2p": {"electrons_per_atom": 1.0, "centre_eV": -5.03, "lower_mark_eV": -5.9, "upper_mark_eV": -3.6}, "O 2p": {"electrons_per_atom": 5.0, "centre_eV": -3.34, "lower_mark_eV": -6.1, "upper_mark_eV": -1.3}}, "shares_within_0.3_eV_of_the_valence_band_top_percent": {"Rh 4d": 63, "O 2p": 33, "Sr 4d": 2, "B 2p": 1, "the rest": 1}, "shares_within_0.3_eV_of_the_conduction_band_bottom_percent": {"Rh 4d": 57, "O 2p": 29, "B 2p": 4, "Sr 4d": 1, "the rest": 8}, "shares_of_the_highest_filled_state_percent": {"Rh 4d": 61, "O 2p": 35, "Sr 4d": 2, "B 2p": 1, "the rest": 1}, "shares_of_the_lowest_empty_state_percent": {"Rh 4d": 55, "O 2p": 28, "B 2p": 5, "Sr 4d": 2, "Y 4d": 1, "the rest": 9}}, "ground_state": {"method": "r²SCAN", "program": "our DFT code", "energy_above_hull_meV_per_atom": 0, "magnetic_order": "none"}, "run_times": {"this_property": ["Our DFT code, r²SCAN single point with density of states, 2 runs (32 atoms, 4×4×4 k-mesh, 8×8×8 k-mesh for the density of states): 44 to 55 s each on 16 vCPUs (Intel Xeon).", "Of these, the runs added for the analysis of the shells used 15 vCPU-minutes.", "Of these, the runs added for the analysis of the band edges used 12 vCPU-minutes."]}}